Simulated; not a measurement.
{"film": "amorphous In–Ga–Zn oxide (In:Ga:Zn = 3:2:1)", "defect": "one added H", "method": "Plane-wave PAW DFT in VASP 6.6.1, with the potentials In_d, Ga_d_GW, Zn, O and H, at 450 eV, in a periodic amorphous cell of about 72 metal atoms, made self-consistent at the one k-point (¼, ¼, ¼). Each run begins with a rough one in PBEsol, which in a charged cell gives a BRMIX warning, as it starts from neutral atoms. Every run is a single point at a structure that r²SCAN relaxed in our DFT code, in a cell that a learned potential had quenched. A defect's structure is a minimum from a search about one site. It needn't be the lowest there, nor its charge the stable one. The cell has one defect for about 100 O, and a uniform background cancels any charge. Its O are matched to the perfect film's by the least movement, which also names any vacant site, and a distance from the defect is from the nearest of that site and its H. r²SCAN and LAK are meta-GGAs, and HSE06 is a screened hybrid. A quadrupole coupling, as NMR sees it, is C_Q = eQV_zz/h, where V_zz is the largest principal value in size of the electric field gradient at the nucleus, with the atoms at rest and no spin. η is that tensor's asymmetry, from 0 to 1, and near 1 the sign of C_Q means little. Q is 2.85783 for ²H, −25.58 for ¹⁷O, 772 for ¹¹⁵In, 107 for ⁷¹Ga and 122 for ⁶⁷Zn, in mb (Pyykkö, Mol. Phys. 116, 1328, 2018), the last good to 8%. The cores are frozen, so their polarisation is left out. The atoms described are any H, any hydroxyl's O, the nearest metal to any H on metal and, where electrons are trapped, the nearby metal or pair of metals whose spheres gain most s electrons in r²SCAN. Beside an H, those must also match the metals that hold the electrons in our DFT code. If that leaves no O or no metal, the most changed one is added, which is that within 4 Å whose 1s level the defect moves most, up or down. In, Ga and Zn count as bonded to O within 2.65, 2.35 and 2.5 Å, and to H within 2.45, 2.2 and 2.25, and H to O within 1.3.", "film's_making": "The film is modelled by 8 cubic, periodic and stoichiometric cells of 174 atoms, with no surface and no hydrogen of their own. A learned potential cooled each from a melt, at 10 K/ps from 1,900 to 700 K, at no pressure. r²SCAN relaxed the cells to zero pressure, though a cube keeps a shear stress of about 1 GPa, and aged them: it put a vacancy (neutral, and +2) or a proton at each O, or a hydride beside each metal atom, relaxed, undid that and relaxed again, and kept any form that was over 0.04 eV lower with no O–O or metal–metal bond. A wider search can still find lower ones. A sputtered or ALD film isn't made so, and its structure may differ.", "known_errors": "Against PySCF's r²SCAN with all electrons in 11 small molecules, the gradients at In, Ga and Zn were on average 10 to 12% too small with the usual potentials, and 2 to 4% with semicore ones, which free the next s and p shells. With either they were about 4% too small at O, and 3% too large at H. In four cells of amorphous InGaZnO₄, semicore potentials raised In's by 10%, Ga's by 9% and Zn's by 4%. No value here is corrected for that. In five defects' cells with the usual potentials, a cutoff of 600 eV or four k-points moved an element's in r²SCAN by under 1% on average. No larger cell was tried, and no second code has repeated a film.", "lab_check": "Against seven measured couplings of Zn, Ga and O in crystalline oxides and hydroxides, r²SCAN's median miss was 20%, which misses our bar of 15%, LAK's 20% and HSE06's 18%. r²SCAN's were 20 to 26% too small at three Ga, 43% at the one Zn, and up to 17% too large at three O. With semicore potentials, which we tried afterwards, its median miss was 18%. We found none at In or H, or in a film.", "series": "Quadrupole couplings: added H atoms in amorphous In–Ga–Zn oxide (In:Ga:Zn = 3:2:1)", "cell": {"name": "cell 2, site 109", "atoms_with_no_defect": "In36 Ga24 Zn12 O102", "side_Å": 13.08, "film's_density_g/cm³": 6.15}, "charge": "−1", "hydrogen_is": "a hydroxyl", "atoms_within_4_Å_of_the_defect_or_described_below,_by_their_numbers_in_this_cell,_xyz_in_Å": "H 174: 0.00 0.00 0.00; O 127: 0.31 0.28 0.91; O 136: -0.94 -0.22 -1.43; Ga 37: -1.33 1.68 1.04; Zn 68: 2.47 -0.90 -0.31; O 109: -2.21 -0.03 1.55; O 78: 2.40 0.99 -0.88; In 26: -0.53 -1.15 2.44; O 156: 1.27 -2.22 -1.09; Ga 41: 0.08 -1.48 -2.35; In 14: 1.85 2.11 0.77; In 21: -2.84 -0.93 -0.33; O 110: -0.02 3.00 0.46; O 153: -2.40 1.88 -0.59; In 35: -0.81 -3.17 -0.18; Ga 50: -1.99 1.26 -2.37; In 18: 1.34 1.66 -2.80; O 128: 2.93 -1.31 1.50; O 133: 0.23 -3.07 1.76; O 126: -0.71 1.84 2.96; O 142: 1.04 -0.34 -3.42; O 138: -0.68 2.56 -2.79; O 147: 2.31 1.61 2.77", "about_this_form": ["A wider search in r²SCAN has since found a lower form at this site and charge.", "In r²SCAN this form's highest filled level lies over the conduction edge or within 0.3 eV of it, so in a larger cell the band may take its electrons.", "Its H is bonded as at charge +1, and metals nearby trap the two further electrons. Except in Ga-rich films with no In, such forms nearly always lie over their site's form at +1 in HSE06, even with the Fermi level at the conduction edge."], "nuclei": [{"nucleus": "²H of atom 174", "is": "a hydroxyl's H", "neighbours_(and_how_many_O_each_metal_has)": "nearest O at 0.998 and 1.73 Å; its O has Ga at 2.15 Å (6 O), In at 2.26 Å (5 O), In at 2.40 Å (5 O)", "C_Q_MHz": {"r²SCAN": 0.2, "LAK": 0.197, "HSE06": 0.2}, "η": {"r²SCAN": 0.01, "LAK": 0.01, "HSE06": 0.01}}, {"nucleus": "¹⁷O of atom 127", "is": "a hydroxyl's O", "neighbours_(and_how_many_O_each_metal_has)": "Ga at 2.15 Å (6 O), In at 2.26 Å (5 O), In at 2.40 Å (5 O); H at 0.998 Å", "from_the_defect_Å": 1.0, "in_the_perfect_film": "Ga at 2.00 Å (6 O), Zn at 2.02 Å (4 O), In at 2.19 Å (5 O), In at 2.35 Å (5 O)", "moved_from_there_Å": 0.22, "in_the_perfect_film_in_r²SCAN": {"C_Q_MHz": 3.99, "η": 0.35}, "C_Q_MHz": {"r²SCAN": -4.43, "LAK": -4.77, "HSE06": -4.39}, "η": {"r²SCAN": 0.65, "LAK": 0.58, "HSE06": 0.67}}, {"nucleus": "¹¹⁵In of atom 35", "is": "a metal with a share of the trapped electrons", "neighbours": "O at 2.13, 2.21 and 2.46 Å; nearest metal Ga at 2.89 Å", "from_the_defect_Å": 3.28, "in_the_perfect_film": "O at 2.06, 2.09, 2.15, 2.18 and 2.34 Å; nearest metal Zn at 3.01 Å", "moved_from_there_Å": 0.65, "s_electrons_gained_in_r²SCAN": 0.26, "in_the_perfect_film_in_r²SCAN": {"C_Q_MHz": -214, "η": 0.44}, "C_Q_MHz": {"r²SCAN": -292, "LAK": -305, "HSE06": -311}, "η": {"r²SCAN": 1.0, "LAK": 0.95, "HSE06": 0.96}}], "other_atoms_within_4_Å": {"columns": "the atom (and its neighbours), its distance from the defect in Å, C_Q in MHz in the perfect film in r²SCAN, the same here in r²SCAN, LAK and HSE06, and η here in r²SCAN", "rows": ["O 136 (InGa2, was In2Ga) 1.73 5.23 -2.87 -2.73 -3.08 0.89", "Ga 37 (6 O) 2.38 7.0 11.6 11.9 12.0 0.40", "Zn 68 (4 O) 2.65 17.8 17.8 18.2 18.4 0.14", "O 109 (In3Ga) 2.70 -2.36 -1.37 -1.23 -1.48 0.60", "O 78 (In3Zn) 2.74 1.76 1.32 1.27 1.44 0.56", "In 26 (5 O) 2.75 -178 -147 -144 -154 0.86", "O 156 (InGa2Zn, was Ga2Zn) 2.78 4.87 2.87 2.75 2.96 0.95", "Ga 41 (4 O) 2.78 13.5 -16.9 -17.0 -17.7 0.24", "In 14 (5 O) 2.91 82 106 107 112 0.89", "In 21 (5 O, was 6 O) 3.00 -121 -174 -170 -183 0.28", "O 110 (In3Ga) 3.03 1.93 -2.11 -2.00 -2.20 0.49", "O 153 (InGa2) 3.11 -4.66 3.64 3.47 3.78 0.55", "Ga 50 (6 O, was 5 O) 3.34 -13.4 -10.0 -10.1 -10.3 0.82", "In 18 (6 O) 3.52 -236 -274 -273 -288 0.99", "O 128 (In2Zn) 3.55 5.07 5.62 5.13 5.88 0.54", "O 133 (In3Zn) 3.55 3.97 3.06 2.88 3.15 0.40", "O 126 (Ga2Zn) 3.55 4.02 4.13 3.85 4.31 0.83", "O 142 (In3Ga) 3.59 -2.99 -2.31 -2.21 -2.37 0.30", "O 138 (In2GaZn) 3.84 -1.57 -1.63 -1.55 -1.68 0.62", "O 147 (In3Ga) 3.95 2.27 2.46 2.36 2.50 0.80"]}, "run_times": ["r²SCAN ground state, with core levels and field gradients, in VASP, 2 runs (174 to 175 atoms): 671 to 778 s each on 16 vCPUs (AMD EPYC, Intel Xeon).", "LAK ground state, with core levels and field gradients, in VASP (175 atoms): 805 s on 16 vCPUs (Intel Xeon).", "HSE06 ground state, with core levels and field gradients, in VASP (175 atoms): 3,629 s on 16 vCPUs (AMD EPYC)."]}